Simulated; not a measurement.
{"formula": "Ce", "space_group": "Cmcm", "property": "plasma frequency and Fermi velocity", "method": {"name": "r²SCAN", "program": "The DFT code and BoltzTraP2 26.3.1", "known_error": "In our tests on 28 metals, its plasma frequencies missed the measured ones by 13% in the median and were mostly too high, most of all in the magnets Fe and FeSn, at 1.7 and 2.6 times the measured."}, "notes": ["BoltzTraP2 interpolated the bands from 1630 irreducible k-points. The sums over the Fermi surface are at 300 K, without spin–orbit coupling. The plasma frequency is Drude's, unscreened. All electrons are taken to have one mean free path λ, which isn't calculated. Correlations that make electrons heavier are left out.", "These are the figures of the magnetic order that is given, and can change much with that order.", "Where Ce's 4f states lie at the Fermi level, their correlation can make the real velocity and plasma frequency far lower.", "The remaining notes are on the crystal's structure and ground state.", "r²SCAN leaves the 4f electron of trivalent Ce at the Fermi level, which can make an insulator a metal. A partly filled 4f shell has several states in r²SCAN, and a calculation can end in one that is up to 0.1 eV per atom above the lowest."], "caution": "The crystal's structure or ground state is in some doubt; see the notes after the results.", "values": {"plasma_frequency_eV": 4.54, "rms_fermi_velocity_1e5_m_per_s": 3.17, "resistivity_times_mean_free_path_1e-16_ohm_m2": 8.54, "lowest_plasma_frequency_eV": 4.19, "highest_plasma_frequency_eV": 5.0, "resistivity_times_mean_free_path_along_best_axis_1e-16_ohm_m2": 7.01, "resistivity_times_mean_free_path_along_worst_axis_1e-16_ohm_m2": 11.1, "spin_polarisation_of_current_percent": 2}, "structure": {"cell": {"a": 3.149, "b": 6.187, "c": 5.207}, "sites": [["Ce", "4c", 0, 0.0963, 0.25]], "relaxed_in": "r²SCAN", "starting_structure": "a calculated one from the Materials Project"}, "ground_state": {"method": "r²SCAN", "program": "dft", "energy_above_hull_meV_per_atom": 26, "magnetic_order": "ferromagnetic", "kind_of_order_is_decided_in_this_method": false}, "notes_on_the_results": {"notes": ["The plasma frequency is 5.00 eV along b, 4.40 along c and 4.19 along a, with a root mean square of 4.54.", "The resistivity times λ is 7.01 × 10⁻¹⁶ Ω m² along b, 8.44 along c and 11.1 along a, with a harmonic mean of 8.54.", "The mean plasma frequency is 3.24 eV for the majority spin and 3.18 eV for the minority spin, which add in squares. In these sums the two spins have 1.10 and 0.88 states per eV and atom, with root-mean-square velocities of 3.04 and 3.34 × 10⁵ m/s. With one relaxation time, the current's spin polarisation is 2%, in favour of the majority spin.", "The remaining notes are on the crystal's structure and ground state.", "Another structure of this formula, a measured one (COD 9010987) in space group Fm-3m, lies 25 meV per atom below the crystal.", "The magnetic order is undecided, since no order with opposed spins was tried. DFT often gives a metal weak moments that the real one lacks, so this one's may not be real."]}, "run_times": {"this_property": ["r²SCAN single point with band energies (2 atoms, 4,860 k-points, bands at 248 k-points, spin-polarised): 51 s on 4 vCPUs (AMD EPYC).", "r²SCAN single point with band energies, 4 runs (2 atoms, 4,860 k-points, spin-polarised): from 11 s (bands at 320 k-points) to 14 s (bands at 1,630 k-points) on 16 vCPUs (AMD EPYC), summing to 52 s.", "BoltzTraP2, band interpolation and Boltzmann transport, 3 runs (2 atoms, 13 bands): from 20 s (248 irreducible k-points) to 38 s (1,630 irreducible k-points) on 4 vCPUs (AMD EPYC), summing to 78 s.", "Together these used 22 vCPU-minutes."]}}